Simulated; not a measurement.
{"formula": "Mg8Pt2Ge", "space_group": "C2/m", "property": "relaxed structure and formation energy", "method": {"name": "r²SCAN", "program": "our DFT code", "known_error": "On alloys and other crystals with few anions or none in our tests, it missed measured formation enthalpies by 0.05 eV per atom and volumes by 1.5% on average. Its competing phases and elements may have used any of our builds. Put on one zero, their energies agreed within 0.13 meV per atom in nine of ten, but about one magnetic run in fifty ended in another state."}, "notes": ["A learned potential took the relaxation's first steps, and DFT finished it. No distortion of lower symmetry was looked for, except any that an order of spins or orbitals brings, so the crystal may be unstable against one.", "The values with spin–orbit coupling rest on a further run, with no atom moved. All the others leave it out. In our tests on six compounds, our DFT code and VASP differed by 0.01 eV per atom on average in the coupling's effect on the formation energy.", "The hull is built from a list of measured and predicted phases of these elements, in the same method. Most of those were relaxed by a learned potential and then loosely by DFT, which in a few left the potential's cell as it was.", "In our tests the cohesive energies of 22 transition metals missed by 0.4 eV per atom on average, and a compound carries its elements' errors in proportion.", "The states at the Fermi level are averaged over about 0.1 eV.", "A label such as Mg1 counts that element's sites, in the structure's order.", "The formation energy is relative to hcp Mg, fcc Pt and diamond Ge.", "Our list of phases has no other structure of this formula, so none was compared."], "values": {"formation_energy_eV_per_atom": -0.493, "energy_above_hull_meV_per_atom": 53, "cohesive_energy_eV_per_atom": 3.12, "band_gap_eV": 0.0, "states_at_fermi_level_per_eV_per_atom": 0.3, "unenhanced_sommerfeld_coefficient_mJ_per_K2_per_mol_of_atoms": 0.71, "density_g_per_cm3": 5.18, "volume_Å3_per_atom": 19.17, "magnetic_order": "none", "formation_energy_with_spin_orbit_eV_per_atom": -0.481, "band_gap_with_spin_orbit_eV": 0.0, "states_at_fermi_level_with_spin_orbit_per_eV_per_atom": 0.31, "dimensions_of_bonding": 3, "is_polar": false, "nearest_neighbours_Å": {"Mg–Pt": 2.65, "Mg–Ge": 2.75}, "neighbours": {"Mg1": "2 Pt at 2.67 Å, 1 Ge at 2.75 Å and 6 Mg at 2.88 to 3.08 Å", "Mg2": "3 Pt (1 at 2.70 and 2 at 2.82 Å), 1 Ge at 2.88 Å and 8 Mg at 2.97 to 3.19 Å", "Mg3": "3 Pt (1 at 2.66 and 2 at 2.90 Å) and 8 Mg at 2.88 to 3.33 Å", "Mg4": "1 Pt at 2.65 Å, 2 Ge at 2.81 Å and 10 Mg at 2.97 to 3.55 Å [1 more Pt at 3.38 Å]", "Pt": "9 Mg at 2.65 to 2.90 Å", "Ge": "8 Mg (2 at 2.75, 4 at 2.81 and 2 at 2.88 Å) [cube]"}, "lowest_mixture_of_other_formulas": [{"formula": "Mg3Pt", "space_group": "P6_3cm", "share_of_atoms": 0.727, "formation_energy_eV_per_atom": -0.62, "structure_is_from": "the Materials Project"}, {"formula": "Mg2Ge", "space_group": "Fm-3m", "share_of_atoms": 0.273, "formation_energy_eV_per_atom": -0.351, "structure_is_from": "the Materials Project"}], "energy_above_that_mixture_meV_per_atom": 53}, "structure": {"cell": {"a": 15.86, "b": 4.429, "c": 6.488, "beta": 112.28}, "sites": [["Mg", "4i", 0.1039, 0, 0.449], ["Mg", "4i", 0.1723, 0, 0.9455], ["Mg", "4i", 0.2977, 0, 0.7025], ["Mg", "4i", 0.4753, 0, 0.2365], ["Pt", "4i", 0.3241, 0, 0.3209], ["Ge", "2a", 0, 0, 0]], "relaxed_in": "r²SCAN", "before_relaxation": {"source": "a calculated one from the Alexandria database", "space_group": "C2/m", "cell": {"a": 15.919, "b": 4.479, "c": 6.509, "beta": 112.07}, "sites": [["Mg", "4i", 0.1047, 0, 0.4497], ["Mg", "4i", 0.1721, 0, 0.9462], ["Mg", "4i", 0.2987, 0, 0.705], ["Mg", "4i", 0.4762, 0, 0.2371], ["Pt", "4i", 0.3244, 0, 0.3209], ["Ge", "2a", 0, 0, 0]]}}, "notes_on_the_results": {"notes": ["The relaxed crystal is itself among the listed phases, one from Alexandria.", "No moments survive from a start with parallel spins."]}, "run_times": {"relaxation_and_ground_state": ["The learned potential PET-MAD, first guess at the structure, which DFT may not use (11 atoms): 14 s on 4 vCPUs (AMD EPYC).", "Our DFT code, r²SCAN single point, 3 runs (11 atoms): from 12 s (48 k-points, spin-polarised) to 18 s (450 k-points) on 4 vCPUs, summing to 47 s.", "Our DFT code, r²SCAN single point (11 atoms, 160 k-points, spin-polarised, light settings): 12 s on 16 vCPUs (AMD EPYC).", "Our DFT code, r²SCAN relaxation (11 atoms, 200 k-points, 5 steps): 8 s on 16 vCPUs (AMD EPYC).", "Our DFT code, r²SCAN single point with band energies (11 atoms, 243 k-points, bands at 296 k-points): 3 s on one H100 GPU.", "Our DFT code, r²SCAN single point with density of states (11 atoms, 135 k-points, 1,080-point k-mesh for the density of states): 13 s on 16 vCPUs (AMD EPYC).", "Our DFT code, r²SCAN+SOC single point with density of states (11 atoms, 135 k-points, 1,080-point k-mesh for the density of states): 46 s on 16 vCPUs (AMD EPYC).", "Together these used 25 vCPU-minutes and 3 s of an H100."]}}